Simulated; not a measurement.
{"formula": "ScHfSe3", "space_group": "C2/m", "property": "electric field gradients and quadrupole couplings", "method": {"name": "r²SCAN", "program": "dft", "known_error": "In our tests on 74 crystals, 83 quadrupole couplings of various elements lay typically 10% from the measured ones, and within 25% four times in five, though small ones can be far off."}, "notes": ["The gradients are for atoms at rest. Vzz is the tensor's principal value of largest size. A coupling is the size of eQVzz/h, for the isotope's tabulated quadrupole moment Q (Stone, IAEA, INDC(NDS)-0833, 2021). A site's number counts its element's sites in the structure's order.", "Spin–orbit coupling is left out, which can move the gradients at and beside Hf. In our tests it moved some heavy elements' by next to nothing, and Bi's in Bi₂Se₃ by over half."], "caution": "Some of these results are doubtful; see the notes after them.", "values": {"sites": {"Sc": {"Vzz_1e21_V_per_m2": 1.24, "asymmetry": 0.65, "Vzz_axis": "towards a neighbouring Se", "isotope": "45Sc", "quadrupole_coupling_size_MHz": 6.62, "highest_NQR_line_MHz": 1.36}, "Hf": {"Vzz_1e21_V_per_m2": 5.91, "asymmetry": 0.37, "isotope": "177Hf", "quadrupole_coupling_size_MHz": 481, "highest_NQR_line_MHz": 102}, "Se1": {"Vzz_1e21_V_per_m2": -7.7, "asymmetry": 0.12}, "Se2": {"Vzz_1e21_V_per_m2": -2.64, "asymmetry": 0.79}}}, "structure": {"cell": {"a": 6.565, "b": 11.492, "c": 6.573, "beta": 109.62}, "sites": [["Sc", "4g", 0, 0.1636, 0], ["Hf", "4h", 0, 0.3389, 0.5], ["Se", "4i", 0.2525, 0, 0.2486], ["Se", "8j", 0.2484, 0.1678, 0.7456]], "relaxed_in": "r²SCAN", "starting_structure": "a calculated one from the Alexandria database"}, "ground_state": {"method": "r²SCAN", "program": "dft", "energy_above_hull_meV_per_atom": 46, "magnetic_order": "none"}, "notes_on_the_results": {"notes": ["At Hf, Se1 and Se2, a coarser mesh of k-points may change the gradient by up to a quarter, or by 0.04 × 10²¹ V/m² where it is small."]}, "run_times": {"this_property": ["r²SCAN single point with electric field gradients, 2 runs (10 atoms): 24 s (840 k-points) and 42 s (1,760 k-points) on 16 vCPUs (AMD EPYC)."]}}